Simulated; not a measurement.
{"formula": "Rb3V5O14", "space_group": "P31m", "property": "band gap", "method": {"name": "HSE06, without phonons or spin–orbit coupling, but for the values that name the coupling", "program": "dft", "known_error": "In our tests on 25 oxides of early transition metals to which it gave 2 to 4 eV, HSE06 missed the measured gap, mostly an edge of absorption, by 0.4 eV on average, and was usually too wide."}, "structure": {"cell": {"a": 8.657, "c": 5.373}, "sites": [["Rb", "3c", 0.3855, 0, 0], ["V", "2b", "1/3", "2/3", 0.4774], ["V", "3c", 0.7701, 0, 0.4939], ["O", "2b", "1/3", "2/3", 0.7801], ["O", "3c", 0.1676, 0, 0.4336], ["O", "3c", 0.7461, 0, 0.789], ["O", "6d", 0.1688, 0.7081, 0.3667]], "relaxed_in": "r²SCAN", "starting_structure": "a measured one from the Crystallography Open Database"}, "values": {"band_gap_eV": 3.49, "gap_type": "indirect", "valence_top_at": "L", "conduction_bottom_at": "Γ", "least_direct_gap_eV": 3.58, "least_direct_gap_at": "Γ", "band_gap_with_spin_orbit_eV": 3.48}, "ground_state": {"method": "r²SCAN", "program": "dft", "energy_above_hull_meV_per_atom": 0, "band_gap_eV": 2.42, "magnetic_order": "none"}, "notes_on_the_results": {"notes": ["The gap with spin–orbit coupling is HSE06's, less the 0.01 eV that the coupling takes from the gap in r²SCAN on this structure."]}, "run_times": {"this_property": ["HSE06 single point with band energies (22 atoms, 45 k-points, bands at 3 k-points): 41 s on 16 vCPUs (AMD EPYC).", "r²SCAN+SOC single point with band energies (22 atoms, 45 k-points, with a search for the band edges over many further k-points): 2.2 min on 16 vCPUs (Intel Xeon).", "Together these used 46 vCPU-minutes.", "Of these, the runs added for a study of the band edges with spin–orbit coupling (methods run: r²SCAN+SOC) used 35 vCPU-minutes.", "A calculation may also rest on runs that weren't added for it."]}}